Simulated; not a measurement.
{"formula": "MnNi6Sn", "space_group": "P-6m2", "property": "Mössbauer parameters", "of": {"nucleus": "119Sn"}, "method": {"name": "r²SCAN", "program": "dft", "known_error": "In our tests its isomer shifts missed 27 measured ones by 0.12 mm/s on average, and its splittings were typically a quarter off, and too large for tin(II)."}, "notes": ["The parameters are for atoms at rest. Velocities are for the γ ray of 23.87 keV. The splitting has the sign of eQVzz, for the excited level's tabulated quadrupole moment Q of −132 mb (Stone, IAEA, INDC(NDS)-0833, 2021).", "The hyperfine field rests on the calculated magnetic order, leaves out its orbital and dipolar parts, and isn't given as a value. At Sb in Pd₂MnSb it was 15% too large (Phys. Rev. C 13, OSTI 7362589).", "The isomer shift is against CaSnO₃ or SnO₂, from the density at the nucleus by a straight line that is fitted to the measured shifts of 27 sites. How well it ranks similar crystals hasn't been tested.", "Spin–orbit coupling is left out, which can move the gradients at and beside Sn. In our tests it moved some heavy elements' by next to nothing, and Bi's in Bi₂Se₃ by over half.", "The gradients are those of the magnetic state, whose order, uneven filling of the orbitals or slight distortion can give a site a gradient or an asymmetry that the structure's symmetry forbids.", "The remaining notes are on the crystal's structure and ground state.", "r²SCAN can give a metal moments that are too large, or that the real one lacks, and can choose the wrong order."], "values": {"sites": {"Sn": {"isomer_shift_mm_per_s": 1.29, "quadrupole_splitting_mm_per_s": -0.05, "Vzz_1e21_V_per_m2": 0.59, "asymmetry": 0, "Vzz_axis": "along c", "contact_hyperfine_field_T": null}}}, "structure": {"cell": {"a": 5.166, "c": 4.152}, "sites": [["Mn", "1a", 0, 0, 0], ["Ni", "3j", 0.5084, 0.4916, 0], ["Ni", "3k", 0.829, 0.171, 0.5], ["Sn", "1d", "1/3", "2/3", 0.5]], "relaxed_in": "r²SCAN", "starting_structure": "a calculated one from the Alexandria database"}, "ground_state": {"method": "r²SCAN", "program": "dft", "energy_above_hull_meV_per_atom": 58, "magnetic_order": "ferromagnetic"}, "notes_on_the_results": {"notes": ["At Sn the calculation gives a contact hyperfine field of +36.4 T, counted as positive along the crystal's net spin moment.", "By Löwdin's projections, Sn's valence shell holds 1.44 s and 3.26 p electrons, of which the p orbital along the axis of Vzz holds 1.10 electrons, and the two across it 1.08 each on average. These counts move charge from anions to cations, so they compare only between sites with like neighbours, and to about 0.03 electron. In our tests an imbalance of under 0.2 electron followed the gradient poorly. In a few test crystals an s electron was worth about +3.6 mm/s of shift, and a p electron −0.4."]}, "run_times": {"this_property": ["r²SCAN single point with electric field gradients, 2 runs (8 atoms, spin-polarised): 1.8 min (2,205 k-points) and 1.8 min (5,120 k-points) on 16 vCPUs.", "r²SCAN single point (8 atoms, 1,200 k-points, spin-polarised): 3.4 min on 4 vCPUs (Intel Xeon).", "Together these used 72 vCPU-minutes."]}}